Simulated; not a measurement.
{"formula": "V7W6", "space_group": "R-3m", "property": "electric field gradients and quadrupole couplings", "method": {"name": "r²SCAN", "program": "dft", "known_error": "In our tests on 74 crystals, 83 quadrupole couplings of various elements lay typically 10% from the measured ones, and within 25% four times in five, though small ones can be far off."}, "notes": ["The gradients are for atoms at rest. Vzz is the tensor's principal value of largest size. A coupling is the size of eQVzz/h, for the isotope's tabulated quadrupole moment Q (Stone, IAEA, INDC(NDS)-0833, 2021). A site's number counts its element's sites in the structure's order.", "Spin–orbit coupling is left out, which can move the gradients at and beside W. In our tests it moved some heavy elements' by next to nothing, and Bi's in Bi₂Se₃ by over half.", "We haven't compared a gradient at W1, W2 and W3 with measurement, so the known error doesn't cover it."], "caution": "Some of these results are doubtful; see the notes after them.", "structure": {"cell": {"a": 4.926, "c": 26.896}, "sites": [["V", "3a", 0, 0, 0], ["V", "18h", 0.1647, 0.8353, 0.7419], ["W", "6c", 0, 0, 0.1676], ["W", "6c", 0, 0, 0.3514], ["W", "6c", 0, 0, 0.4537]], "relaxed_in": "r²SCAN", "starting_structure": "a calculated one from the Open Quantum Materials Database"}, "values": {"sites": {"V1": {"Vzz_1e21_V_per_m2": 1.55, "asymmetry": 0.0, "Vzz_axis": "along c", "isotope": "51V", "quadrupole_coupling_size_MHz": 1.95, "highest_NQR_line_MHz": 0.417}, "V2": {"Vzz_1e21_V_per_m2": 2.61, "asymmetry": 0.22, "Vzz_axis": "at right angles to c", "isotope": "51V", "quadrupole_coupling_size_MHz": 3.28, "highest_NQR_line_MHz": 0.699}, "W1": {"Vzz_1e21_V_per_m2": -3.67, "asymmetry": 0.0}, "W2": {"Vzz_1e21_V_per_m2": 0.23, "asymmetry": 0.0}, "W3": {"Vzz_1e21_V_per_m2": -4.11, "asymmetry": 0.0}}}, "ground_state": {"method": "r²SCAN", "program": "dft", "energy_above_hull_meV_per_atom": 98, "magnetic_order": "none"}, "notes_on_the_results": {"notes": ["By Löwdin's projections, V1's d orbitals hold 4.03 electrons, and dxy + dx²−y² − (dxz + dyz)/2 − dz² is −0.25, with z along the axis of Vzz; V2's d orbitals hold 4.02 electrons, and dxy + dx²−y² − (dxz + dyz)/2 − dz² is −0.14, with z along the axis of Vzz. These counts move charge from anions to cations, so they compare only between sites with like neighbours, and to about 0.03 electron. A positive imbalance makes Vzz more positive, but uneven p orbitals, which aren't counted, often outweigh it.", "At W1, W2 and W3, a coarser mesh of k-points may change the gradient by up to a quarter, or by 0.04 × 10²¹ V/m² where it is small."]}, "run_times": {"this_property": ["r²SCAN single point with electric field gradients (13 atoms, 1,323 k-points): 25 s on 16 vCPUs (Intel Xeon).", "r²SCAN single point with electric field gradients (13 atoms, 500 k-points): 41 s on 4 vCPUs (Intel Xeon).", "r²SCAN single point (13 atoms, 500 k-points): 58 s on 4 vCPUs (Intel Xeon).", "Together these used 13 vCPU-minutes."]}}